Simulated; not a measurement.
{"film": "amorphous InGaZnO₄ (cooled at 3 K/ps)", "defect": "one H in an oxygen vacancy", "method": "Plane-wave PAW DFT in VASP 6.6.1, with the potentials In_d, Ga_d_GW, Zn, O and H, at 450 eV, in a periodic amorphous cell of about 72 metal atoms, made self-consistent at the one k-point (¼, ¼, ¼). Each run begins with a rough one in PBEsol, which in a charged cell gives a BRMIX warning, as it starts from neutral atoms. Every run is a single point at a structure that r²SCAN relaxed in our DFT code, in a cell that a learned potential had quenched. A defect's structure is a minimum from a search about one site. It needn't be the lowest there, nor its charge the stable one. The cell has one defect for about 100 O, and a uniform background cancels any charge. Its O are matched to the perfect film's by the least movement, which also names any vacant site, and a distance from the defect is from the nearest of that site and its H. r²SCAN and LAK are meta-GGAs, and HSE06 is a screened hybrid. A quadrupole coupling, as NMR sees it, is C_Q = eQV_zz/h, where V_zz is the largest principal value in size of the electric field gradient at the nucleus, with the atoms at rest and no spin. η is that tensor's asymmetry, from 0 to 1, and near 1 the sign of C_Q means little. Q is 2.85783 for ²H, −25.58 for ¹⁷O, 772 for ¹¹⁵In, 107 for ⁷¹Ga and 122 for ⁶⁷Zn, in mb (Pyykkö, Mol. Phys. 116, 1328, 2018), the last good to 8%. The cores are frozen, so their polarisation is left out. The atoms described are any H, any hydroxyl's O, the nearest metal to any H on metal and, where electrons are trapped, the nearby metal or pair of metals whose spheres gain most s electrons in r²SCAN. Beside an H, those must also match the metals that hold the electrons in our DFT code. If that leaves no O or no metal, the most changed one is added, which is that within 4 Å whose 1s level the defect moves most, up or down. In, Ga and Zn count as bonded to O within 2.65, 2.35 and 2.5 Å, and to H within 2.45, 2.2 and 2.25, and H to O within 1.3.", "film's_making": "The film is modelled by 8 cubic, periodic and stoichiometric cells of 168 atoms, with no surface and no hydrogen of their own. A learned potential cooled each from a melt, at 3 K/ps from 1,900 to 700 K, at no pressure. r²SCAN relaxed the cells to zero pressure, though a cube keeps a shear stress of about 1 GPa, and aged them: it put a vacancy (neutral, and +2) or a proton at each O, or a hydride beside each metal atom, relaxed, undid that and relaxed again, and kept any form that was over 0.04 eV lower with no O–O or metal–metal bond. A wider search can still find lower ones. A sputtered or ALD film isn't made so, and its structure may differ.", "known_errors": "Against PySCF's r²SCAN with all electrons in 11 small molecules, the gradients at In, Ga and Zn were on average 10 to 12% too small with the usual potentials, and 2 to 4% with semicore ones, which free the next s and p shells. With either they were about 4% too small at O, and 3% too large at H. In four cells of amorphous InGaZnO₄, semicore potentials raised In's by 10%, Ga's by 9% and Zn's by 4%. No value here is corrected for that. In five defects' cells with the usual potentials, a cutoff of 600 eV or four k-points moved an element's in r²SCAN by under 1% on average. No larger cell was tried, and no second code has repeated a film.", "lab_check": "Against seven measured couplings of Zn, Ga and O in crystalline oxides and hydroxides, r²SCAN's median miss was 20%, which misses our bar of 15%, LAK's 20% and HSE06's 18%. r²SCAN's were 20 to 26% too small at three Ga, 43% at the one Zn, and up to 17% too large at three O. With semicore potentials, which we tried afterwards, its median miss was 18%. We found none at In or H, or in a film.", "series": "Quadrupole couplings: single H atoms in oxygen vacancies in amorphous InGaZnO₄ (cooled at 3 K/ps)", "cell": {"name": "cell 3, site 85, from a later search", "atoms_with_no_defect": "In24 Ga24 Zn24 O96", "side_Å": 12.85, "film's_density_g/cm³": 5.88}, "charge": "−1", "hydrogen_is": "H on metal", "metals_about_the_vacant_site_in_the_perfect_film": "Ga2Zn2", "atoms_within_4_Å_of_the_defect_or_described_below,_by_their_numbers_in_this_cell,_xyz_in_Å": "the vacant site: -0.36 -1.76 -0.50; H 167: 0.00 0.00 0.00; Ga 40: -0.35 -3.39 -0.40; Zn 59: 0.90 -0.43 -1.31; Zn 50: -1.29 -1.76 -1.95; Zn 70: -1.01 1.32 0.90; Ga 25: -1.54 -1.62 1.66; O 138: -2.38 -0.10 1.00; O 85: -1.59 -3.38 1.14; O 129: 2.03 1.22 -1.31; O 90: 1.35 -3.68 0.52; O 87: 0.25 1.38 2.41; O 157: -3.10 -1.55 -1.18; O 102: -0.01 -0.48 -3.09; O 159: -0.50 2.91 -0.11; O 151: 0.03 -1.42 2.63; Ga 35: 1.38 -0.04 2.66; O 117: 2.68 -1.60 -1.33; O 135: 2.77 -0.61 1.54; O 82: -0.55 -4.83 -1.54; O 163: -2.75 1.23 -1.63; Ga 39: 2.86 -3.23 -0.49; In 19: 3.55 0.20 -0.42; O 153: -1.52 -2.70 -3.77; Ga 38: -3.63 0.13 -0.42; Zn 66: -3.78 -3.18 -0.51; In 13: 1.34 3.14 -1.45; O 94: -0.13 2.65 -2.87; Zn 52: -1.79 2.99 -1.77; O 93: -2.40 2.21 2.30", "about_this_form": ["In r²SCAN this form's highest filled level lies over the conduction edge or within 0.3 eV of it, so in a larger cell the band may take its electrons.", "Its H is bonded as at charge +1, and metals nearby trap the two further electrons. Except in Ga-rich films with no In, such forms nearly always lie over their site's form at +1 in HSE06, even with the Fermi level at the conduction edge."], "nuclei": [{"nucleus": "²H of atom 167", "is": "an H on metal", "neighbours_(and_how_many_O_each_metal_has)": "Zn at 1.65 Å (3 O), Zn at 1.89 Å (4 O); nearest O at 2.58 and 2.71 Å", "C_Q_MHz": {"r²SCAN": 0.064, "LAK": 0.066, "HSE06": 0.066}, "η": {"r²SCAN": 0.12, "LAK": 0.11, "HSE06": 0.12}}, {"nucleus": "¹⁷O of atom 82", "is": "the most changed O within 4 Å", "neighbours_(and_how_many_O_each_metal_has)": "Ga at 1.84 Å (3 O), Ga at 1.85 Å (5 O), In at 2.24 Å (6 O)", "from_the_defect_Å": 3.25, "in_the_perfect_film": "Ga at 1.79 Å (4 O), Ga at 1.89 Å (5 O), In at 2.25 Å (6 O)", "moved_from_there_Å": 0.2, "in_the_perfect_film_in_r²SCAN": {"C_Q_MHz": 4.95, "η": 0.8}, "C_Q_MHz": {"r²SCAN": 4.35, "LAK": 3.97, "HSE06": 4.57}, "η": {"r²SCAN": 0.65, "LAK": 0.65, "HSE06": 0.61}}, {"nucleus": "⁶⁷Zn of atom 59", "is": "the nearest metal to an H on metal", "neighbours": "O at 1.99, 2.00 and 2.13 Å; H at 1.65 Å; nearest metal Zn at 2.64 Å", "from_the_defect_Å": 1.65, "in_the_perfect_film": "O at 1.94, 1.98, 1.99 and 2.01 Å; nearest metal Zn at 2.76 Å", "moved_from_there_Å": 0.31, "in_the_perfect_film_in_r²SCAN": {"C_Q_MHz": 15.7, "η": 0.71}, "C_Q_MHz": {"r²SCAN": 14.6, "LAK": 14.9, "HSE06": 15.1}, "η": {"r²SCAN": 0.56, "LAK": 0.56, "HSE06": 0.56}}, {"nucleus": "⁷¹Ga of atom 40", "is": "a metal with a share of the trapped electrons", "neighbours": "O at 1.84, 1.96 and 1.97 Å; nearest metal Zn at 2.44 Å", "from_the_defect_Å": 1.64, "in_the_perfect_film": "O at 1.79, 1.86, 1.88 and 1.89 Å; nearest metal Ga at 2.80 Å", "moved_from_there_Å": 0.34, "s_electrons_gained_in_r²SCAN": 0.12, "in_the_perfect_film_in_r²SCAN": {"C_Q_MHz": -21.0, "η": 0.52}, "C_Q_MHz": {"r²SCAN": 20.0, "LAK": 20.9, "HSE06": 21.0}, "η": {"r²SCAN": 0.86, "LAK": 0.92, "HSE06": 0.91}}, {"nucleus": "⁶⁷Zn of atom 50", "is": "a metal with a share of the trapped electrons", "neighbours": "O at 1.98, 2.06 and 2.13 Å; nearest metal Ga at 2.44 Å", "from_the_defect_Å": 1.72, "in_the_perfect_film": "O at 1.93, 2.03, 2.04 and 2.05 Å; nearest metal Zn at 2.76 Å", "moved_from_there_Å": 0.43, "s_electrons_gained_in_r²SCAN": 0.08, "in_the_perfect_film_in_r²SCAN": {"C_Q_MHz": 28.6, "η": 0.62}, "C_Q_MHz": {"r²SCAN": 19.9, "LAK": 20.9, "HSE06": 21.0}, "η": {"r²SCAN": 0.09, "LAK": 0.11, "HSE06": 0.12}}], "other_atoms_within_4_Å": {"columns": "the atom (and its neighbours), its distance from the defect in Å, C_Q in MHz in the perfect film in r²SCAN, the same here in r²SCAN, LAK and HSE06, and η here in r²SCAN", "rows": ["Zn 70 (4 O and 1 H, was 4 O) 1.89 -17.2 -15.5 -15.6 -15.7 0.36", "Ga 25 (4 O, was 5 O) 2.46 -15.6 17.8 18.0 18.5 0.79", "O 138 (InGa2Zn) 2.59 3.89 -4.10 -3.98 -4.20 0.53", "O 85 (Ga2Zn) 2.61 3.18 3.83 3.65 3.91 0.14", "O 129 (In2Zn) 2.71 4.67 4.70 4.29 4.96 0.92", "O 90 (Ga3) 2.77 6.35 6.19 5.79 6.41 0.20", "O 87 (InGaZn2) 2.79 -2.49 2.52 2.32 2.68 0.93", "O 157 (GaZn2) 2.83 4.37 4.44 4.27 4.52 0.17", "O 102 (GaZn3) 2.91 -2.86 -3.70 -3.42 -3.85 0.76", "O 159 (InGaZn2) 2.96 2.22 2.46 2.39 2.54 0.35", "O 151 (InGa2) 2.99 5.14 5.09 4.81 5.28 0.59", "Ga 35 (5 O) 3.00 -14.8 -15.7 -15.9 -16.3 0.65", "O 117 (InGaZn2) 3.15 -2.82 -2.83 -2.67 -2.97 0.51", "O 135 (InGa2Zn) 3.23 -2.88 -3.25 -3.10 -3.37 0.71", "O 163 (InGaZn) 3.43 4.35 5.50 5.11 5.74 0.30", "Ga 39 (4 O) 3.55 7.3 6.4 6.4 6.7 0.95", "In 19 (6 O) 3.58 200 151 150 160 0.77", "O 153 (InGaZn2) 3.59 2.31 -1.80 -1.65 -1.96 0.96", "Ga 38 (5 O) 3.66 -7.5 5.9 5.9 6.0 0.66", "Zn 66 (4 O) 3.70 39.2 36.3 37.1 -37.5 0.99", "In 13 (6 O) 3.71 198 244 243 257 0.15", "O 94 (InGaZn) 3.91 4.92 4.92 4.61 5.11 0.66", "Zn 52 (5 O) 3.91 14.4 16.0 16.3 16.0 0.85", "O 93 (In2Zn2) 3.99 -1.94 -1.69 -1.61 -1.79 0.64"]}, "run_times": ["r²SCAN ground state, with core levels and field gradients, in VASP, 2 runs (168 atoms): 716 to 847 s each on 16 vCPUs (AMD EPYC, Intel Xeon).", "LAK ground state, with core levels and field gradients, in VASP (168 atoms): 688 s on 16 vCPUs (Intel Xeon).", "HSE06 ground state, with core levels and field gradients, in VASP (168 atoms): 3,338 s on 16 vCPUs (AMD EPYC)."]}